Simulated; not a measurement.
{"formula": "Ir4InSb12", "space_group": "Im-3", "property": "Mössbauer parameters", "of": {"nucleus": "193Ir"}, "method": {"name": "r²SCAN", "program": "dft", "known_error": "These runs use's own PAW data, which differ from the ground state's."}, "notes": ["Spin–orbit coupling is left out, which can move the gradients at and beside Ir, In and Sb. In our tests it moved some heavy elements' by next to nothing, and Bi's in Bi₂Se₃ by over half."], "structure": {"cell": {"a": 9.38}, "sites": [["Ir", "8c", 0.25, 0.25, 0.25], ["In", "2a", 0, 0, 0], ["Sb", "24g", 0, 0.1534, 0.3388]], "relaxed_in": "r²SCAN", "starting_structure": "a calculated one from the Alexandria database"}, "values": {"sites": {"Ir": {"isomer_shift_mm_per_s": -0.55, "quadrupole_splitting_mm_per_s": -0.32, "Vzz_1e21_V_per_m2": -2.08, "asymmetry": 0, "Vzz_axis": "along ⟨111⟩"}}}, "ground_state": {"method": "r²SCAN", "program": "dft", "energy_above_hull_meV_per_atom": 55, "magnetic_order": "none"}, "notes_on_the_results": {"notes": ["The parameters are for atoms at rest. Velocities are for the γ ray of 73 keV. The splitting has the sign of eQVzz, for the ground level's tabulated quadrupole moment Q of +751 mb (Stone, IAEA, INDC(NDS)-0833, 2021).", "At Ir, a coarser mesh of k-points changes the quadrupole splitting by 0.02 mm/s.", "By Löwdin's projections in the DFT code, Ir's d orbitals hold 8.17 electrons, and dxy + dx²−y² − (dxz + dyz)/2 − dz² is −0.06, with z along the axis of Vzz. These counts move charge from anions to cations, so they compare only between sites with like neighbours, and to about 0.03 electron. A positive imbalance makes Vzz more positive, but uneven p orbitals, which aren't counted, often outweigh it.", "The isomer shift is against Ir metal, from the density at the nucleus by a straight line that is fitted to the measured shifts of 7 sites. So few sites make the known error itself unsure, and five of them are complex ions, which we calculated in salts of our own choice."]}, "run_times": {"this_property": ["r²SCAN single point with electric field gradients (17 atoms, 8×8×8 k-mesh): 53 s on 4 vCPUs (Intel Xeon).", "r²SCAN single point with electric field gradients on a coarser k-mesh as a check (17 atoms, 6×6×6 k-mesh): 26 s on 4 vCPUs (Intel Xeon).", "r²SCAN single point (17 atoms, 6×6×6 k-mesh): 32 s on 4 vCPUs (Intel Xeon).", "Together these used 7.4 vCPU-minutes."]}}